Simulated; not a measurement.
{"guest": "Nb", "face": "Cu(100)", "about": "Nb in place of Cu, from the face inwards. That bears on whether it gathers at the face of a growing film of Cu, or is buried in it.", "method": "Plane-wave PAW DFT in VASP 6.6.1, with its usual datasets at 450 eV. rev-vdW-DF2 made the structures, from the proposals of the learned potential PET-MAD. RPBE, BEEF-vdW and r²SCAN+rVV10 are single points on those, with all lengths scaled to each one's own lattice. The face is an ideal one, in a small cell with no other defect, and energies are electronic unless they say otherwise. The slab is Cu63, 10.8 Å thick with its lowest 18 atoms held, in a cell of 0.59 nm² by 24.3 Å. Its k-mesh is 3×3 for structures and 7×7 for energies, which are extrapolated from a Gaussian smearing of 0.2 eV, and have a dipole correction. The slab's runs have no spin, and each state was tested for a magnet from one start in rev-vdW-DF2. Against rev-vdW-DF2's, lengths are +2.0% in RPBE, +1.6% in BEEF-vdW, -1.0% in r²SCAN+rVV10. The guest is counted from solid Nb, and the atom that it replaces from solid Cu.", "search": "One Cu atom was replaced in each of 4 of its planes. At each site, PET-MAD relaxed 32 starts up to 1.5 Å off the site, and DFT the lowest one or two that stayed within 2.4 Å of it and left the other atoms on theirs. Any structure in which whole planes of the film had slid was set aside, even if lower, since these values are for the unfaulted film. The guest may be lower between the atoms, on top of the face, or where a neighbour has filled the site, none of which is sought here, and nor is any barrier.", "known_errors": ["Our check against measurements, mostly quoted ones, had only lone atoms in pure metals, with no halogen and only two on a lattice site. It added the interstitials' zero-point energies. For the deepest H's energy against the enthalpy of solution in the bulk, in 14 cases (H), rev-vdW-DF2 was off by a mean 0.11 eV (24% of their mean size), and by 21% in the changes between them, which met our mark. The first figure is 42% in RPBE, 52% in BEEF-vdW and 23% in r²SCAN+rVV10. For the face's state against the deepest, beside the enthalpy of segregation, in 15 cases (C, S, Si and H), rev-vdW-DF2 was off by a mean 0.29 eV (23% of their mean size), and by 56% in the changes between them, which missed our mark. The first figure is 25% in RPBE, 25% in BEEF-vdW and 30% in r²SCAN+rVV10. Those on a lattice site were off by 0.70 eV (50%) and 0.75 eV (79%), against measurements that we had marked beforehand as weak.", "In random samples, the differences between a case's states and tops moved by a mean 0.01 eV (1% of their mean size) and at most 0.10 eV, in 174 cases, with two more k-points each way in rev-vdW-DF2. Lone atoms' formation energies then moved by a mean 0.01 eV (1% of their mean size) and at most 0.14 eV, in 171 cases. The Bader charges' grid wasn't tested.", "Our DFT code, a second code with its own datasets, differed on the energies between states and tops by a mean 0.02 eV (1% of their mean size) and at most 0.14 eV, in 122 cases, and in r²SCAN+rVV10 by a mean 0.02 eV (1% of their mean size) and at most 0.15 eV, in 122 cases. It didn't repeat the formation energies.", "On lattice sites, a larger slab moved those differences in rev-vdW-DF2 by a mean 0.11 eV (13% of their mean size) and at most 0.53 eV, in 18 cases, and the formation energies by a mean 0.09 eV (5% of their mean size) and at most 0.59 eV, in 20 cases.", "Between the atoms, a larger slab moved those differences in rev-vdW-DF2 by a mean 0.08 eV (4% of their mean size) and at most 0.37 eV, in 9 cases, and the formation energies by a mean 0.05 eV (4% of their mean size) and at most 0.20 eV, in 9 cases.", "With three times the starts, on the same potential, 1 of 119 states and 1 of 15 tops were new or over 0.05 eV lower."], "sites": [{"site_under_the_outermost_atoms_Å": 0.0, "the_guest_lies": "in the site", "formation_energy_eV": {"rev-vdW-DF2": 1.81, "RPBE": 1.87, "BEEF-vdW": 1.98, "r²SCAN+rVV10": 1.8, "range": "0.18 eV, 10% of their mean size", "signs": "agree"}, "energy_over_that_at_5.4_Å_eV": {"rev-vdW-DF2": 0.71, "RPBE": 0.8, "BEEF-vdW": 0.83, "r²SCAN+rVV10": 0.56, "range": "0.27 eV, 37% of their mean size", "signs": "agree"}, "in_rev-vdW-DF2": {"move_off_the_site_Å": 0.21, "height_over_the_clean_face's_outermost_atoms_Å": 0.21, "nearest_neighbours_Å": {"Cu": [2.6, 2.6, 2.6, 2.6, 2.65, 2.65, 2.65, 2.65]}, "bader_charge_e": 0.85, "largest_move_of_a_film_atom_Å": 0.06, "it_and_its_neighbours_Å": "Nb 0.00 0.00 0.21; Cu 0.01 2.59 0.03; Cu 2.59 0.00 0.03; Cu -2.59 0.00 0.03; Cu 0.00 -2.59 0.03; Cu -1.27 -1.27 -1.74; Cu -1.27 1.28 -1.74; Cu 1.28 -1.27 -1.74; Cu 1.28 1.28 -1.74"}}, {"site_under_the_outermost_atoms_Å": 1.8, "the_guest_lies": "in the site", "formation_energy_eV": {"rev-vdW-DF2": 1.04, "RPBE": 1.01, "BEEF-vdW": 1.1, "r²SCAN+rVV10": 1.16, "range": "0.15 eV, 14% of their mean size", "signs": "agree"}, "energy_over_that_at_5.4_Å_eV": {"rev-vdW-DF2": -0.06, "RPBE": -0.06, "BEEF-vdW": -0.04, "r²SCAN+rVV10": -0.08, "range": "0.04 eV, of values near zero", "signs": "agree"}, "in_rev-vdW-DF2": {"move_off_the_site_Å": 0.12, "height_over_the_clean_face's_outermost_atoms_Å": -1.63, "nearest_neighbours_Å": {"Cu": [2.58, 2.58, 2.58, 2.58, 2.58, 2.58, 2.58, 2.58, 2.65, 2.65, 2.65, 2.65]}, "bader_charge_e": 0.98, "largest_move_of_a_film_atom_Å": 0.18, "it_and_its_neighbours_Å": "Nb 0.00 0.00 -1.63; Cu 1.30 -1.30 0.17; Cu 1.30 1.30 0.17; Cu -1.30 -1.30 0.17; Cu -1.30 1.30 0.17; Cu 0.00 -2.58 -1.69; Cu 2.58 0.00 -1.69; Cu -2.58 0.00 -1.69; Cu 0.00 2.58 -1.69; Cu 1.30 -1.30 -3.54; Cu -1.30 -1.30 -3.54; Cu 1.30 1.30 -3.54; Cu -1.30 1.30 -3.54"}}, {"site_under_the_outermost_atoms_Å": 3.6, "the_guest_lies": "in the site", "formation_energy_eV": {"rev-vdW-DF2": 1.21, "RPBE": 1.17, "BEEF-vdW": 1.23, "r²SCAN+rVV10": 1.34, "range": "0.17 eV, 14% of their mean size", "signs": "agree"}, "energy_over_that_at_5.4_Å_eV": {"rev-vdW-DF2": 0.1, "RPBE": 0.1, "BEEF-vdW": 0.09, "r²SCAN+rVV10": 0.1, "range": "0.01 eV, of values near zero", "signs": "agree"}, "in_rev-vdW-DF2": {"move_off_the_site_Å": 0.04, "height_over_the_clean_face's_outermost_atoms_Å": -3.52, "nearest_neighbours_Å": {"Cu": [2.59, 2.59, 2.59, 2.59, 2.61, 2.61, 2.61, 2.61, 2.65, 2.65, 2.65, 2.65]}, "bader_charge_e": 0.96, "largest_move_of_a_film_atom_Å": 0.16, "it_and_its_neighbours_Å": "Nb 0.00 0.00 -3.52; Cu 0.00 -2.59 -3.46; Cu -2.59 0.00 -3.46; Cu 2.59 0.00 -3.46; Cu 0.00 2.59 -3.47; Cu 1.31 1.31 -5.35; Cu 1.31 -1.31 -5.35; Cu -1.31 1.31 -5.35; Cu -1.31 -1.31 -5.35; Cu -1.30 -1.30 -1.60; Cu 1.30 1.30 -1.60; Cu 1.30 -1.30 -1.60; Cu -1.30 1.30 -1.60"}}, {"site_under_the_outermost_atoms_Å": 5.4, "the_guest_lies": "in the site", "formation_energy_eV": {"rev-vdW-DF2": 1.1, "RPBE": 1.07, "BEEF-vdW": 1.14, "r²SCAN+rVV10": 1.24, "range": "0.17 eV, 15% of their mean size", "signs": "agree"}, "in_rev-vdW-DF2": {"move_off_the_site_Å": 0.06, "height_over_the_clean_face's_outermost_atoms_Å": -5.29, "nearest_neighbours_Å": {"Cu": [2.59, 2.59, 2.59, 2.59, 2.62, 2.62, 2.62, 2.62, 2.62, 2.62, 2.62, 2.62]}, "bader_charge_e": 0.95, "largest_move_of_a_film_atom_Å": 0.16, "it_and_its_neighbours_Å": "Nb 0.00 0.00 -5.29; Cu 0.00 -2.59 -5.30; Cu 2.59 0.00 -5.30; Cu -2.59 0.00 -5.30; Cu 0.00 2.59 -5.30; Cu 1.31 -1.30 -3.43; Cu -1.31 -1.30 -3.43; Cu 1.30 1.31 -3.43; Cu -1.31 1.31 -3.43; Cu -1.30 -1.30 -7.17; Cu 1.30 -1.30 -7.17; Cu -1.30 1.30 -7.17; Cu 1.30 1.30 -7.17"}}], "run_times": ["rev-vdW-DF2 single points on a crystal at several volumes in VASP, 2 runs (1 atoms): 382 to 406 s each on 16 vCPUs (AMD EPYC).", "RPBE single points on a crystal at several volumes in VASP, 2 runs (1 atoms): 24 to 25 s each on 16 vCPUs (AMD EPYC, Intel Xeon).", "BEEF-vdW single points on a crystal at several volumes in VASP, 2 runs (1 atoms): 333 to 380 s each on 16 vCPUs (AMD EPYC).", "r²SCAN+rVV10 single points on a crystal at several volumes in VASP, 2 runs (1 atoms): 81 to 96 s each on 16 vCPUs (AMD EPYC).", "a search with the learned potential PET-MAD, 5 runs (63 atoms): 50 to 82 s each on 16 vCPUs (AMD EPYC).", "rev-vdW-DF2 relaxation of a slab in VASP, with the learned potential PET-MAD choosing the steps, 7 runs (63 atoms): 545 to 1,018 s each on 16 vCPUs (AMD EPYC).", "rev-vdW-DF2 single point on a slab in VASP, with Bader's charges by critic2, 5 runs (63 atoms): 1,488 to 1,884 s each on 16 vCPUs (AMD EPYC, Intel Xeon).", "RPBE, BEEF-vdW and r²SCAN+rVV10 single points on a slab in VASP, 5 runs (63 atoms): 5,183 to 9,510 s each on 16 vCPUs (AMD EPYC, Intel Xeon).", "rev-vdW-DF2 test for spin in VASP, 5 runs (63 atoms): 1,402 to 2,283 s each on 16 vCPUs (AMD EPYC, Intel Xeon)."]}